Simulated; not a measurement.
{"formula": "Ba2Au4AlSn3", "space_group": "P-4m2", "property": "Mössbauer parameters", "of": {"nucleus": "119Sn"}, "method": {"name": "r²SCAN", "program": "dft", "known_error": "In our tests its isomer shifts missed 27 measured ones by 0.12 mm/s on average, and its splittings were typically a quarter off, and too large for tin(II)."}, "notes": ["The parameters are for atoms at rest. Velocities are for the γ ray of 23.87 keV. The splitting has the sign of eQVzz, for the excited level's tabulated quadrupole moment Q of −132 mb (Stone, IAEA, INDC(NDS)-0833, 2021). A site's number counts its element's sites in the structure's order.", "The isomer shift is against CaSnO₃ or SnO₂, from the density at the nucleus by a straight line that is fitted to the measured shifts of 27 sites. How well it ranks similar crystals hasn't been tested.", "Spin–orbit coupling is left out, which can move the gradients at and beside Au and Sn. In our tests it moved some heavy elements' by next to nothing, and Bi's in Bi₂Se₃ by over half."], "structure": {"cell": {"a": 4.77, "c": 11.146}, "sites": [["Ba", "2g", 0, 0.5, 0.246], ["Au", "1a", 0, 0, 0], ["Au", "1b", 0.5, 0.5, 0], ["Au", "2g", 0, 0.5, 0.6195], ["Al", "1c", 0.5, 0.5, 0.5], ["Sn", "1d", 0, 0, 0.5], ["Sn", "2g", 0, 0.5, 0.87]], "relaxed_in": "r²SCAN", "starting_structure": "a calculated one from the Alexandria database"}, "values": {"sites": {"Sn1": {"isomer_shift_mm_per_s": 1.91, "quadrupole_splitting_mm_per_s": 0.72, "Vzz_1e21_V_per_m2": -8.69, "asymmetry": 0, "Vzz_axis": "along c"}, "Sn2": {"isomer_shift_mm_per_s": 1.99, "quadrupole_splitting_mm_per_s": -0.37, "Vzz_1e21_V_per_m2": 4.33, "asymmetry": 0.46, "Vzz_axis": "along c (towards a neighbouring Au)"}}, "mean_isomer_shift_mm_per_s": 1.96}, "ground_state": {"method": "r²SCAN", "program": "dft", "energy_above_hull_meV_per_atom": 33, "magnetic_order": "none"}, "notes_on_the_results": {"notes": ["By Löwdin's projections, Sn1's valence shell holds 1.45 s and 2.83 p electrons, of which the p orbital along the axis of Vzz holds 1.03 electrons, and the two across it 0.90 each on average; Sn2's valence shell holds 1.50 s and 2.96 p electrons, of which the p orbital along the axis of Vzz holds 0.95 electrons, and the two across it 1.00 each on average. These counts move charge from anions to cations, so they compare only between sites with like neighbours, and to about 0.03 electron. In our tests an imbalance of under 0.2 electron followed the gradient poorly. In a few test crystals an s electron was worth about +3.6 mm/s of shift, and a p electron −0.4."]}, "run_times": {"this_property": ["r²SCAN single point with electric field gradients, 2 runs (10 atoms): 18 s (726 k-points) and 29 s (1,568 k-points) on 16 vCPUs (AMD EPYC).", "r²SCAN single point (10 atoms, 384 k-points): 40 s on 4 vCPUs (AMD EPYC).", "Together these used 15 vCPU-minutes."]}}